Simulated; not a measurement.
{"formula": "Li2MnCl5", "space_group": "Cm", "property": "orbital make-up of the electronic states", "method": {"name": "r²SCAN+U (U = 1.7 eV on Mn), with Löwdin's projections of the states", "program": "our DFT code", "known_error": "In our tests on eleven compounds of Cr to Ni, VASP's U, which acts on other orbitals than our DFT code's, gave the d states 1 to 9 points more of the valence edge, in one made the lowest empty state another band's, and moved the d states' centre up by up to 0.4 eV and the anion's p down by up to 0.6 in the five where those were compared, while another choice of orbitals often changes a share by 10 to 60% of itself."}, "notes": ["Our DFT code projects the states on free atoms' orbitals, made orthogonal by Löwdin's method, and our own script averages over energy, so counts and shares are approximate.", "A shell's centre is the mean energy of the middle 80% of its filled states, over all its element's atoms, and its marks are the means around their 10% and 90% points. Its count includes its share of the bonds, so a formally empty shell has one too.", "Energies are from the valence-band top, and states are counted down to −12 eV, or −17 for Cl 3p. A shell may have gaps between its marks, so its centre is a mean and needn't be a level. Weight in a distant band can pull a mark far out, and the centre too.", "The U lowers the filled states of the shell that it acts on and raises the empty ones, so these figures depend on its size.", "The shares of the highest filled and the lowest empty state are means over any states that are degenerate with them. Those within 0.3 eV can differ, since a flatter band nearby can outweigh that state.", "The rest of the states lies in shells that aren't named, such as most elements' outer s, or in no orbital, as between the atoms. Most metals' empty p shells aren't projected on, so their neighbours' counts and shares take in part of that weight.", "The remaining notes are on the crystal's structure and ground state.", "In our tests on five chlorides and bromides, the gap in r²SCAN with a U was up to 1.5 eV too narrow.", "r²SCAN+U can choose the wrong magnetic order, or give one to a crystal that really has none."], "caution": "The crystal's structure or ground state is in some doubt; see the notes after the results.", "values": {"filled_shells": {"Mn 3d": {"electrons_per_atom": 5.1, "centre_eV": -3.3, "lower_mark_eV": -4.3, "upper_mark_eV": -1.0}, "Cl 3p": {"electrons_per_atom": 5.6, "centre_eV": -1.61, "lower_mark_eV": -3.3, "upper_mark_eV": -0.5}}, "shares_within_0.3_eV_of_the_valence_band_top_percent": {"Cl 3p": 80, "Mn 3d": 18, "the rest": 2}, "shares_within_0.3_eV_of_the_conduction_band_bottom_percent": {"Cl 3p": 58, "Mn 3d": 39, "the rest": 3}, "shares_of_the_highest_filled_state_percent": {"Cl 3p": 82, "Mn 3d": 17, "the rest": 1}, "shares_of_the_lowest_empty_state_percent": {"Cl 3p": 55, "Mn 3d": 42, "the rest": 3}}, "structure": {"cell": {"a": 9.877, "b": 8.153, "c": 5.766, "beta": 126.32}, "sites": [["Li", "4b", 0, 0.211, 0], ["Mn", "2a", 0.2028, 0, 0.811], ["Cl", "2a", 0.1703, 0, 0.3502], ["Cl", "2a", 0.4914, 0, 0.1092], ["Cl", "2a", 0.9226, 0, 0.6204], ["Cl", "4b", 0.2083, 0.2776, 0.8702]], "relaxed_in": "r²SCAN+U (U = 1.7 eV on Mn)", "starting_structure": "a calculated one from the Alexandria database"}, "ground_state": {"method": "r²SCAN+U", "program": "our DFT code", "energy_above_hull_meV_per_atom": 37, "magnetic_order": "antiferromagnetic"}, "notes_on_the_results": {"notes": ["The remaining notes are on the crystal's structure and ground state.", "The electrons with a U may settle in several states, and this is the lowest that a search found in this cell."]}, "run_times": {"this_property": ["Our DFT code, r²SCAN+U single point with density of states (16 atoms, 48 k-points, 486-point k-mesh for the density of states, spin-polarised): 80 s on 16 vCPUs (Intel Xeon)."]}}